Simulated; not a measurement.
{"formula": "Mg3Sn4", "space_group": "R-3m", "property": "relaxed structure and formation energy", "method": {"name": "r²SCAN", "program": "dft", "known_error": "On alloys and other crystals with few anions or none in our tests, it missed measured formation enthalpies by 0.05 eV per atom and volumes by 1.5% on average. Its competing phases and elements may have used any of our builds. Put on one zero, their energies agreed within 0.13 meV per atom in nine of ten, but about one magnetic run in fifty ended in another state."}, "notes": ["The values with spin–orbit coupling rest on a further run, with no atom moved. All the others leave it out.", "The hull is built from a list of measured and predicted phases of these elements, in the same method. Most of those were relaxed by a learned potential and then loosely by DFT, which in a few left the potential's cell as it was.", "The states at the Fermi level are averaged over about 0.1 eV.", "A label such as Mg1 counts that element's sites, in the structure's order.", "The formation energy is relative to hcp Mg and grey Sn.", "Our list of phases has no other structure of this formula, so none was compared.", "r²SCAN puts grey tin, the reference for Sn, about 0.1 eV per atom too far below white tin, the metal (against the real difference in Mehl et al., arXiv:2010.07168). So a metal's formation energy can be about 0.1 eV too high for each Sn atom, as our fit to measured intermetallics also finds, with a wide scatter. That changes its energy above the hull only where elemental Sn is a competing phase."], "caution": "Some of these results are doubtful; see the notes after them.", "structure": {"cell": {"a": 5.028, "c": 24.267}, "sites": [["Mg", "3a", 0, 0, 0], ["Mg", "6c", 0, 0, 0.2526], ["Sn", "6c", 0, 0, 0.1296], ["Sn", "6c", 0, 0, 0.3803]], "relaxed_in": "r²SCAN", "before_relaxation": {"source": "a calculated one from the Alexandria database", "space_group": "R-3m", "cell": {"a": 5.037, "c": 24.772}, "sites": [["Mg", "3a", 0, 0, 0], ["Mg", "6c", 0, 0, 0.2522], ["Sn", "6c", 0, 0, 0.1293], ["Sn", "6c", 0, 0, 0.3795]]}}, "values": {"formation_energy_eV_per_atom": -0.014, "energy_above_hull_meV_per_atom": 153, "cohesive_energy_eV_per_atom": 2.61, "band_gap_eV": 0.0, "states_at_fermi_level_per_eV_per_atom": 0.42, "unenhanced_sommerfeld_coefficient_mJ_per_K2_per_mol_of_atoms": 0.99, "density_g_per_cm3": 5.14, "volume_Å3_per_atom": 25.3, "magnetic_order": "none", "formation_energy_with_spin_orbit_eV_per_atom": -0.015, "band_gap_with_spin_orbit_eV": 0.0, "states_at_fermi_level_with_spin_orbit_per_eV_per_atom": 0.42, "dimensions_of_bonding": 3, "is_polar": false, "nearest_neighbours_Å": {"Mg–Sn": 2.98}, "neighbours": {"Mg1": "8 Sn (6 at 3.12 and 2 at 3.14 Å) and 6 Mg at 3.50 Å", "Mg2": "8 Sn at 2.98 to 3.14 Å and 3 Mg at 3.50 Å", "Sn1": "5 Mg (1 at 2.98 and 4 at 3.14 Å) and 6 Sn (3 at 3.42 and 3 at 3.53 Å)", "Sn2": "7 Mg (3 at 3.02, 1 at 3.10 and 3 at 3.12 Å) and 3 Sn at 3.53 Å"}, "lowest_mixture_of_other_formulas": [{"formula": "Mg2Sn", "space_group": "Fm-3m", "share_of_atoms": 0.643, "formation_energy_eV_per_atom": -0.26, "structure_is_from": "the Materials Project"}, {"formula": "Sn", "share_of_atoms": 0.357}], "energy_above_that_mixture_meV_per_atom": 153}, "notes_on_the_results": {"notes": ["DFT reaches this structure both by itself and after a learned potential has taken the relaxation's first steps. No distortion of lower symmetry was looked for, except any that an order of spins or orbitals brings, so the crystal may be unstable against one.", "In a separate calculation of its elastic constants at 0 K, a strain lowered the structure's energy, so it came out mechanically unstable. These values are for it undistorted.", "No moments survive from a start with parallel spins."]}, "run_times": {"relaxation_and_ground_state": ["The learned potential PET-MAD, first guess at the structure, which DFT may not use (7 atoms): 10 s on 4 vCPUs (AMD EPYC).", "r²SCAN single point, 5 runs (7 atoms): from 6 s (196 k-points, spin-polarised, light settings) to 8 s (500 k-points) on 4 vCPUs (AMD EPYC), summing to 36 s.", "r²SCAN relaxation, 2 runs (7 atoms): 8 s (108 k-points, 7 steps) and 11 s (256 k-points, 6 steps) on 4 vCPUs (AMD EPYC).", "r²SCAN relaxation (7 atoms, 500 k-points, 5 steps): 10 s on 16 vCPUs (AMD EPYC).", "r²SCAN single point with band energies (7 atoms, 256 k-points, bands at 150 k-points): 12 s on 4 vCPUs (AMD EPYC).", "r²SCAN single point with density of states (7 atoms, 108 k-points, 864-point k-mesh for the density of states): 12 s on 4 vCPUs (AMD EPYC).", "r²SCAN+SOC single point with density of states (7 atoms, 108 k-points, 864-point k-mesh for the density of states): 13 s on 16 vCPUs (AMD EPYC).", "Together these used 12 vCPU-minutes."]}}